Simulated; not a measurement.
{"formula": "YZrFe4Si4", "space_group": "P4/mmm", "property": "magnetocrystalline anisotropy and orbital moments", "method": {"name": "r²SCAN with spin–orbit coupling, in the projected form, by second variation, summed by tetrahedra, without the spins' canting", "program": "dft", "known_error": "On 20 ferromagnetic metals in our tests, given their measured structures and orders, it had the measured easy direction for 16 and the anisotropy constant within a factor of two for 10, but another order can reverse its sign. r²SCAN has no unique form for spins that can tilt. On 60 random magnets with small cells, in the DFT code but with smearing, older PAW data and coarser k-meshes, the spin–orbit part in its multicollinear form, which we trust less, differed from the projected form's by a median of 21%, and had the other sign for 6."}, "notes": ["These values belong to the calculated collinear order, which may well not be the real one, and another order would have others.", "The anisotropy is for 0 K, and includes the dipolar energy. We haven't tested the orbital moments against measurements.", "An element's sites are numbered as they come in the structure.", "The remaining notes are on the crystal's structure and ground state.", "r²SCAN puts the magnetic metals Cr, Fe and Co too low in energy beside many of their compounds, so one that has been made can seem unstable, most of all where that element is among its competing phases.", "r²SCAN can give a metal moments that are too large, or that the real one lacks, and can choose the wrong order."], "structure": {"cell": {"a": 3.769, "c": 10.509}, "sites": [["Y", "1a", 0, 0, 0], ["Zr", "1d", 0.5, 0.5, 0.5], ["Fe", "4i", 0, 0.5, 0.2537], ["Si", "2g", 0, 0, 0.3901], ["Si", "2h", 0.5, 0.5, 0.1146]], "relaxed_in": "r²SCAN", "starting_structure": "a calculated one, made by putting other elements into a structure from the Materials Project or the Crystallography Open Database and relaxing it with the learned potential PET-OMat"}, "values": {"anisotropy_constant_MJ_per_m3": -0.87, "anisotropy_energy_meV_per_magnetic_atom": -0.2, "easy_plane_at_right_angles_to": "c", "direction_is_clear_of_the_k_point_error": true, "field_that_turns_it_out_of_the_plane_T": 2.8, "spin_magnetisation_T": 0.79, "orbital_moments_μB": {"spins along c": {"Y": 0.006, "Zr": 0.008, "Fe": 0.064}, "spins along a": {"Y": 0.012, "Zr": 0.014, "Fe": 0.063}}}, "ground_state": {"method": "r²SCAN", "program": "dft", "energy_above_hull_meV_per_atom": 15, "magnetic_order": "ferromagnetic"}, "notes_on_the_results": {"notes": ["Spin–orbit coupling is added to the collinear state by second variation. In r²SCAN the spin moments within atomic spheres are Zr 0.06, Fe 2.59, Si1 −0.05, Si2 −0.05 μB.", "The spins lie in the plane at right angles to c. Along c they cost 0.203 meV per magnetic atom more, so K = −0.87 MJ/m³, to within about 0.01 from the k-points and how they are summed.", "In meV per magnetic atom, the energy along a less that along c is made of −0.145 from spin–orbit coupling in second variation with smearing, +0.004 from removing the smearing and −0.061 from the dipolar fields between the atoms (without a sample's shape). Half the change in each element's spin–orbit energy is Y −0.031, Zr −0.023, Fe −0.083, Si −0.006. That splits what two elements cause together equally between them, and would add up to the first part if second order were exact.", "Orbital moments are means over a site's atoms, projected on orthogonalised (Löwdin) atomic orbitals, in second variation, and positive where parallel to the atom's spin.", "As a magnet it has no easy axis, and so no magnetic hardness.", "The dipolar part is summed over the spin density of the run without spin–orbit coupling. It leaves out each atom's field on itself, taking an atom to be all the points that lie nearest to it. With touching spheres as the atoms, it would be −0.060 meV per magnetic atom, in place of −0.061.", "In its projected form, r²SCAN sees the spin density only along the direction that is being tested, so a tilt of the spins away from that direction has no exchange field. Symmetry lets the spins cant when they lie along some of these directions. The projected form leaves out the energy of that canting, which can exceed the whole anisotropy, and reverse its sign.", "The finest k-mesh has 2,304 points. The directions' energies are summed on it by tetrahedra, which have no smearing but converge more slowly with the k-mesh. The density, the spin and orbital moments and the elements' shares have a Gaussian smearing of 0.1 eV. The PAW data and the cutoff, of 561 eV, are the defaults of the DFT code."]}, "run_times": {"this_property": ["r²SCAN single point (10 atoms, 288 k-points, spin-polarised): 26 s on 4 vCPUs (Intel Xeon).", "NumPy and SciPy, dipolar sum over the spin density: 5 s on 4 vCPUs (Intel Xeon).", "r²SCAN single point with force-theorem magnetic anisotropy, continued from the converged state (10 atoms, 288 k-points, 2,304-point k-mesh for the non-self-consistent bands, spin-polarised): 3.0 min on 4 vCPUs (Intel Xeon).", "Together these used 14 vCPU-minutes."]}}